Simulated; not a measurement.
{"formula": "Ti2Au2Ga", "space_group": "Cmmm", "property": "relaxed structure and formation energy", "method": {"name": "r²SCAN", "program": "our DFT code", "known_error": "On alloys and other crystals with few anions or none in our tests, it missed measured formation enthalpies by 0.05 eV per atom and volumes by 1.5% on average. Its competing phases and elements may have used any of our builds. Put on one zero, their energies agreed within 0.13 meV per atom in nine of ten, but about one magnetic run in fifty ended in another state."}, "notes": ["A learned potential took the relaxation's first steps, and DFT finished it. No distortion of lower symmetry was looked for, except any that an order of spins or orbitals brings, so the crystal may be unstable against one.", "The values with spin–orbit coupling rest on a further run, with no atom moved and the spins started along c. All the others leave it out. In our tests on six compounds, our DFT code and VASP differed by 0.01 eV per atom on average in the coupling's effect on the formation energy.", "The hull is built from a list of measured and predicted phases of these elements, in the same method. Most of those were relaxed by a learned potential and then loosely by DFT, which in a few left the potential's cell as it was.", "In our tests the cohesive energies of 22 transition metals missed by 0.4 eV per atom on average, and a compound carries its elements' errors in proportion.", "The states at the Fermi level are averaged over about 0.1 eV.", "The formation energy is relative to ω-Ti (lower in r²SCAN than its usual form), fcc Au and α-Ga.", "Our list of phases has no other structure of this formula, so none was compared.", "r²SCAN can give a metal moments that are too large, or that the real one lacks, and can choose the wrong order."], "caution": "Some of these results are doubtful; see the notes after them.", "values": {"formation_energy_eV_per_atom": -0.413, "energy_above_hull_meV_per_atom": 92, "cohesive_energy_eV_per_atom": 4.22, "band_gap_eV": 0.0, "states_at_fermi_level_per_eV_per_atom": 0.54, "unenhanced_sommerfeld_coefficient_mJ_per_K2_per_mol_of_atoms": 1.28, "density_g_per_cm3": 11.06, "volume_Å3_per_atom": 16.8, "magnetic_order": "antiferromagnetic", "kind_of_order_is_decided_in_this_method": true, "net_moment_μB_per_formula_unit": 0.0, "formation_energy_with_spin_orbit_eV_per_atom": -0.426, "band_gap_with_spin_orbit_eV": 0.0, "states_at_fermi_level_with_spin_orbit_per_eV_per_atom": 0.55, "dimensions_of_bonding": 3, "is_polar": false, "nearest_neighbours_Å": {"Ti–Ga": 2.77, "Ti–Au": 2.81}, "neighbours": {"Ti": "4 Ga at 2.77 Å, 4 Au at 2.81 Å and 4 Ti (2 at 2.87 and 2 at 2.89 Å) [cuboctahedron]", "Au": "4 Ti at 2.81 Å and 6 Au (2 at 2.87, 2 at 2.88 and 2 at 2.89 Å)", "Ga": "8 Ti at 2.77 Å and 4 Ga (2 at 2.87 and 2 at 2.89 Å) [cuboctahedron]"}, "shortest_distances_of_other_pairs_Å": {"Au–Ga": 3.81}, "lowest_mixture_of_other_formulas": [{"formula": "TiAu2", "space_group": "Cmcm", "share_of_atoms": 0.6, "formation_energy_eV_per_atom": -0.489, "structure_is_from": "our own calculations"}, {"formula": "TiGa", "space_group": "P4/mmm", "share_of_atoms": 0.4, "formation_energy_eV_per_atom": -0.527, "structure_is_from": "the Materials Project"}], "energy_above_that_mixture_meV_per_atom": 92}, "structure": {"cell": {"a": 2.891, "b": 20.221, "c": 2.874}, "sites": [["Ti", "4i", 0, 0.0928, 0], ["Au", "4j", 0, 0.3116, 0.5], ["Ga", "2c", 0.5, 0, 0.5]], "relaxed_in": "r²SCAN", "before_relaxation": {"source": "a calculated one from the Alexandria database", "space_group": "Cmmm", "cell": {"a": 2.888, "b": 20.48, "c": 2.89}, "sites": [["Ti", "4i", 0, 0.0917, 0], ["Au", "4j", 0, 0.3121, 0.5], ["Ga", "2c", 0.5, 0, 0.5]]}}, "notes_on_the_results": {"notes": ["In a separate calculation of its elastic constants at 0 K, a strain lowered the structure's energy, so it came out mechanically unstable. These values are for it undistorted.", "In its magnetic order, a distortion shifts atoms by up to 0.01 Å, which is averaged out in the structure that is given."]}, "run_times": {"relaxation_and_ground_state": ["The learned potential PET-MAD, first guess at the structure, which DFT may not use (5 atoms): 11 s on 4 vCPUs (Intel Xeon).", "Our DFT code, r²SCAN single point, 15 runs: from 9 s (5 atoms, 384 k-points, light settings) to 73 s (5 atoms, 1,360 k-points, spin-polarised) on 4 vCPUs, summing to 7.5 min.", "Our DFT code, r²SCAN single point, 6 runs (spin-polarised): from 6 s (10 atoms, 216 k-points, light settings) to 39 s (20 atoms, 144 k-points, light settings) on 16 vCPUs, summing to 2.0 min.", "Our DFT code, r²SCAN relaxation, 3 runs (spin-polarised): from 12 s (5 atoms, 448 k-points, 5 steps) to 20 s (10 atoms, 240 k-points, 6 steps) on 16 vCPUs, summing to 52 s.", "Our DFT code, r²SCAN single point (10 atoms, 196 k-points, spin-polarised, light settings): 37 s on 16 vCPUs (Intel Xeon).", "Our DFT code, r²SCAN single point (10 atoms, 270 k-points, spin-polarised, light settings): 81 s on 4 vCPUs (Intel Xeon).", "Our DFT code, r²SCAN relaxation (10 atoms, 240 k-points, spin-polarised, 7 steps): 2.9 min on 16 vCPUs (Intel Xeon).", "Our DFT code, r²SCAN single point with band energies (20 atoms, 340 k-points, bands at 206 k-points, spin-polarised): 3.3 min on 16 vCPUs (Intel Xeon).", "Our DFT code, r²SCAN single point with density of states (20 atoms, 72 k-points, 576-point k-mesh for the density of states, spin-polarised): 79 s on 16 vCPUs (Intel Xeon).", "Our DFT code, r²SCAN+SOC single point with density of states (20 atoms, 72 k-points, 576-point k-mesh for the density of states): 2.2 min on 16 vCPUs (AMD EPYC).", "Together these used 4.1 vCPU-hours."]}}